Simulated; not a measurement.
{"formula": "URuGa", "space_group": "P-62m", "property": "Bader charges", "method": {"name": "r²SCAN, with Bader's analysis of the density", "program": "our DFT code", "known_error": "In our tests on over 100 crystals, our DFT code's and VASP's mean charges of an element differed by 0.01 e in the median, and by about 0.3 e at most, in perchlorates, where our DFT code's match a calculation with all the electrons."}, "notes": ["Sites are numbered by element in the order of the structure's list, and are given only where an element's atoms differ by 0.05 e or more.", "A Bader charge is not an oxidation state: in a salt it's usually smaller, and in an alloy it also counts how the atoms share the space.", "Our own script averages the atoms' charges, and gives any maximum of the density on a bond between two like atoms of a non-metal or metalloid to those atoms.", "Electrons between the atoms, as in an electride, count as an atom's unless the density has a maximum there.", "The values leave out spin–orbit coupling.", "The remaining notes are on the crystal's structure and ground state.", "A partly filled 5f shell has several states in r²SCAN, and a calculation can end in one that is up to 0.1 eV per atom above the lowest, with another gap and another ranking of the magnetic orders. In our tests, r²SCAN's volumes for metals with moments on uranium ran from 4% too small to 7% too large.", "DFT can miss strong correlation in the 5f bands of uranium, so the real states at the Fermi level may be quite different.", "r²SCAN can give a metal moments that are too large, or that the real one lacks, and can choose the wrong order."], "caution": "The crystal's structure or ground state is in some doubt; see the notes after the results.", "structure": {"cell": {"a": 6.858, "c": 4.047}, "sites": [["U", "3f", 0.4249, 0, 0], ["Ru", "1a", 0, 0, 0], ["Ru", "2d", "1/3", "2/3", 0.5], ["Ga", "3g", 0.7648, 0, 0.5]], "relaxed_in": "r²SCAN", "starting_structure": "a calculated one from the Materials Project"}, "values": {"mean_charges_e": {"U": 1.25, "Ru": -1.19, "Ga": -0.07}, "charges_of_unlike_sites_e": {"Ru1": -1.11, "Ru2": -1.22}, "mean_basin_volumes_Å3": {"U": 20.2, "Ru": 19.8, "Ga": 15.0}}, "ground_state": {"method": "r²SCAN", "program": "our DFT code", "energy_above_hull_meV_per_atom": 0, "magnetic_order": "ferromagnetic"}, "notes_on_the_results": {"notes": ["The remaining notes are on the crystal's structure and ground state.", "The ground state's moments on uranium are the spins alone, without the orbital moments that spin–orbit coupling brings. The real moments on uranium, and their order, may be quite different, and in many such metals they vanish."]}, "run_times": {"this_property": ["Our DFT code, r²SCAN single point with Bader charges (9 atoms, 588 k-points, spin-polarised): 2.7 min on 4 vCPUs (AMD EPYC)."]}}